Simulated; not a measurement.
{"formula": "SrRhSn5", "space_group": "P4/mmm", "property": "plasma frequency and Fermi velocity", "method": {"name": "r²SCAN", "program": "The DFT code and BoltzTraP2 26.3.1", "known_error": "In our tests on 28 metals, its plasma frequencies missed the measured ones by 13% in the median and were mostly too high, most of all in the magnets Fe and FeSn, at 1.7 and 2.6 times the measured."}, "notes": ["BoltzTraP2 interpolated the bands from 726 irreducible k-points. The sums over the Fermi surface are at 300 K, without spin–orbit coupling. The plasma frequency is Drude's, unscreened. All electrons are taken to have one mean free path λ, which isn't calculated. Correlations that make electrons heavier are left out.", "The remaining notes are on the crystal's structure and ground state.", "r²SCAN puts grey tin, the reference for Sn, about 0.1 eV per atom too far below white tin, the metal (against the real difference in Mehl et al., arXiv:2010.07168). So a metal's formation energy can be about 0.1 eV too high for each Sn atom, as our fit to measured intermetallics also finds, with a wide scatter. That changes its energy above the hull only where elemental Sn is a competing phase."], "structure": {"cell": {"a": 4.733, "c": 7.864}, "sites": [["Sr", "1a", 0, 0, 0], ["Rh", "1b", 0, 0, 0.5], ["Sn", "1c", 0.5, 0.5, 0], ["Sn", "4i", 0, 0.5, 0.3095]], "relaxed_in": "r²SCAN", "starting_structure": "a calculated one from the Alexandria database"}, "values": {"plasma_frequency_eV": 3.88, "rms_fermi_velocity_1e5_m_per_s": 7.32, "resistivity_times_mean_free_path_1e-16_ohm_m2": 25.6, "lowest_plasma_frequency_eV": 3.59, "highest_plasma_frequency_eV": 4.01, "resistivity_times_mean_free_path_along_best_axis_1e-16_ohm_m2": 24.5, "resistivity_times_mean_free_path_along_worst_axis_1e-16_ohm_m2": 28.1}, "ground_state": {"method": "r²SCAN", "program": "dft", "energy_above_hull_meV_per_atom": 81, "magnetic_order": "none"}, "notes_on_the_results": {"notes": ["The plasma frequency is 4.01 eV in the ab plane and 3.59 along c, with a root mean square of 3.88. On their own k-mesh, these sums have 0.27 states per eV and atom at the Fermi level.", "The resistivity times λ is 24.5 × 10⁻¹⁶ Ω m² in the ab plane and 28.1 along c, with a harmonic mean of 25.6."]}, "run_times": {"this_property": ["r²SCAN single point with band energies, 2 runs (7 atoms, 294 k-points): 12 s (bands at 50 k-points) and 15 s (bands at 126 k-points) on 4 vCPUs (AMD EPYC).", "r²SCAN single point with band energies, 5 runs (7 atoms, 294 k-points): from 9 s (bands at 292 k-points) to 12 s (bands at 726 k-points) on 16 vCPUs (AMD EPYC), summing to 55 s.", "BoltzTraP2, band interpolation and Boltzmann transport, 4 runs (7 atoms, 6 bands): from 6 s (50 irreducible k-points) to 14 s (726 irreducible k-points) on 4 vCPUs (AMD EPYC), summing to 36 s.", "Together these used 19 vCPU-minutes."]}}